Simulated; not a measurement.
{"formula": "TlNiPdF5", "space_group": "Imma", "property": "effective masses", "method": {"name": "r²SCAN+U without spin–orbit coupling or phonons, as the bare bands' conductivity masses, averaged over each edge's carriers at 300 K", "program": "The DFT code and BoltzTraP2 26.3.1", "known_error": "We have no test on magnets, whose masses depend strongly on the functional and the U."}, "notes": ["A carrier's mass is the harmonic mean over directions.", "The distance to the next band is the least at one k-point, among the states within 0.1 eV of the edge.", "The moments are held in their order, which a real crystal may have lost at 300 K. Another order, even of nearly the same energy, can halve or double a heavy mass.", "These masses can depend strongly on the U, and with the same U two codes differed by a quarter in one of our tests. Real carriers in such a crystal may hop as small polarons, which are left out.", "The remaining notes are on the crystal's structure and ground state.", "In our tests on five chlorides and bromides, the gap in r²SCAN with a U was up to 1.5 eV too narrow. We have tested no fluoride, whose gap may be several eV too narrow.", "r²SCAN+U can choose the wrong magnetic order, or give one to a crystal that really has none."], "caution": "Some of these results are doubtful; see the notes after them.", "values": {"electron_mass_mₑ": 2.1, "electron_masses_by_direction_mₑ": {"along b": 1.4, "along c": 1.5, "along a": 16}, "electron_density_of_states_mass_mₑ": 2.8, "effective_density_of_conduction_states_at_300_K_per_cm3": 1.2e+20, "conduction_bottom_at": "Γ", "distance_to_the_next_conduction_band_of_its_spin_eV": 0.3, "hole_mass_mₑ": 1.2, "hole_masses_by_direction_mₑ": {"along a": 0.41, "along c": 10, "along b": 23}, "hole_density_of_states_mass_mₑ": 3.5, "effective_density_of_valence_states_at_300_K_per_cm3": 1.6e+20, "valence_top_at": "Γ", "distance_to_the_next_valence_band_of_its_spin_eV": 1.1}, "structure": {"cell": {"a": 6.089, "b": 7.457, "c": 10.583}, "sites": [["Tl", "4e", 0, 0.25, 0.6079], ["Ni", "4a", 0, 0, 0], ["Pd", "4c", 0.25, 0.25, 0.25], ["F", "4e", 0, 0.25, 0.9316], ["F", "16j", 0.2457, 0.0622, 0.1186]], "relaxed_in": "r²SCAN+U (U = 2.4 eV on Ni)", "starting_structure": "a calculated one, made by putting other elements into a structure from the Materials Project or the Crystallography Open Database and relaxing it with the learned potential PET-OMat"}, "ground_state": {"method": "r²SCAN+U", "program": "dft", "energy_above_hull_meV_per_atom": 13, "magnetic_order": "antiferromagnetic"}, "notes_on_the_results": {"notes": ["The gap of these bands, 0.69 eV, is well under HSE06's, 2.43, but HSE06 can overstate the gaps of such compounds, so either may be the nearer."]}, "run_times": {"this_property": ["r²SCAN+U single point with band energies, 5 runs (16 atoms, 160 k-points, spin-polarised): from 44 s (bands at 69 k-points) to 2.2 min (bands at 320 k-points) on 16 vCPUs (Intel Xeon), summing to 6.7 min.", "BoltzTraP2, band interpolation and Boltzmann transport (16 atoms, 6 bands, 572 irreducible k-points): 7 s on 4 vCPUs (AMD EPYC).", "Together these used 1.8 vCPU-hours."]}}